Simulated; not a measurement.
{"formula": "TiNbPt6", "space_group": "P4/mmm", "property": "orbital make-up of the electronic states", "method": {"name": "r²SCAN, with Löwdin's projections of the states", "program": "our DFT code", "known_error": "In our tests on 61 crystals, our DFT code and VASP agreed within 0.05 eV on a centre and 1 point on a share nine times in ten, but another choice of orbitals often changes a share by 10 to 60% of itself, and typically moves a centre by 0.1 eV, or by 0.3 for an early metal's d and 0.7 for a metal's p."}, "notes": ["Our DFT code projects the states on free atoms' orbitals, made orthogonal by Löwdin's method, and our own script averages over energy, so counts and shares are approximate.", "A shell's centre is the mean energy of the middle 80% of its filled states, over all its element's atoms, and its marks are the means around their 10% and 90% points. Its count includes its share of the bonds, so a formally empty shell has one too.", "Energies are from the Fermi level, and states are counted down to −12 eV, or −17 for Ti 3d and Nb 4d. A shell may have gaps between its marks, so its centre is a mean and needn't be a level. Weight in a distant band can pull a mark far out, and the centre too.", "Densities of states are of both spins, and are converged to about 5%, except beside narrow peaks and in dips. Those at the Fermi level are averaged over about 0.1 eV, so beside a steep edge they take in its tail.", "The rest of the states lies in shells that aren't named, such as most elements' outer s, or in no orbital, as between the atoms. Most metals' empty p shells aren't projected on, so their neighbours' counts and shares take in part of that weight.", "These states are calculated without spin–orbit coupling, which would split Pt 5d."], "caution": "The crystal's structure or ground state is in some doubt; see the notes after the results.", "values": {"filled_shells": {"Ti 3d": {"electrons_per_atom": 2.7, "centre_eV": -3.42, "lower_mark_eV": -6.6, "upper_mark_eV": -0.5}, "Nb 4d": {"electrons_per_atom": 4.1, "centre_eV": -4.18, "lower_mark_eV": -7.1, "upper_mark_eV": -0.8}, "Pt 5d": {"electrons_per_atom": 8.9, "centre_eV": -4.35, "lower_mark_eV": -6.7, "upper_mark_eV": -1.8}}, "states_at_the_fermi_level_per_eV_per_atom": 0.75, "mean_states_per_eV_per_atom_in_ranges_from_the_fermi_level": {"−1.5 to 0 eV": 0.44, "−0.3 to 0 eV": 0.43, "0 to 0.3 eV": 1.11, "0 to 1.5 eV": 1.32}, "shares_at_the_fermi_level_percent": {"Nb 4d": 32, "Ti 3d": 31, "Pt 5d": 29, "the rest": 8}, "states_at_the_fermi_level_per_eV_per_atom_of_its_element": {"Ti 3d": 1.87, "Nb 4d": 1.94, "Pt 5d": 0.29}}, "structure": {"cell": {"a": 3.948, "c": 7.901}, "sites": [["Ti", "1a", 0, 0, 0], ["Nb", "1b", 0, 0, 0.5], ["Pt", "1c", 0.5, 0.5, 0], ["Pt", "1d", 0.5, 0.5, 0.5], ["Pt", "4i", 0, 0.5, 0.2483]], "relaxed_in": "r²SCAN", "starting_structure": "a calculated one from the Alexandria database"}, "ground_state": {"method": "r²SCAN", "program": "our DFT code", "energy_above_hull_meV_per_atom": 80, "magnetic_order": "antiferromagnetic", "kind_of_order_is_decided_in_this_method": false}, "notes_on_the_results": {"notes": ["Within 1.5 eV of the Fermi level the density of states, per eV and atom and averaged over about 0.1 eV, is highest (1.94) at +0.90 eV. It stays above half of that from +0.08 to +1.23 eV. Within 1.5 eV of the Fermi level it is lowest (0.24) at −0.45 eV.", "The remaining notes are on the crystal's structure and ground state.", "The magnetic order is undecided, since the lowest states are too close to rank with confidence. DFT often gives a metal weak moments that the real one lacks, so this one's may not be real."]}, "run_times": {"this_property": ["Our DFT code, r²SCAN single point with density of states (16 atoms, 245 k-points, 1,296-point k-mesh for the density of states, spin-polarised): 1.7 min on 16 vCPUs (Intel Xeon)."]}}